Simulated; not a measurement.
{"material": "Cu(001) on PdCoO₂(01−12) (delafossite structure)", "family": "metal films on ceramics with which they would react", "design": {"metal": "Cu(001)", "substrate": "PdCoO2(01-12)"}, "interface": "Cu(001) on PdCoO₂(01−12) (delafossite structure)", "metal_structure": "fcc", "model": "A clean film on a clean face, at 0 K. It is strained to a common cell with at least six of its atoms to a layer, and never to a smaller one or a multiple of that, even where the two lattices match, so it usually meets the face at many different sites. The work of adhesion is the work to part them, or twice the metal's surface energy if that is less. The contact angle follows from it by the Young–Dupré equation.", "method": "r²SCAN+rVV10 with PAW at 450 eV, in the DFT code. The learned potential PET-MAD searched for the face's reconstruction and the film's placing, and DFT relaxed the lowest that it found, with the ceramic's lower half held and the film's outer layers rigid. There is no dipole correction. Each material's crystal and surface energy, and an insulator's band edges, were calculated once beforehand, and aren't among this design's timed runs.", "check_against_measurements": {"summary": "This method failed its check. On 45 pairs that would react, changes in the work of adhesion were 1.3 J/m² from those of liquid drops, mostly read at second hand, where 0.45 was allowed and predicting none gives 0.94. Under half of the large changes had the right sign. The drops' works were divided by 0.78, for temperature. A real drop lies on the products of its reaction, while this film lies on the unreacted crystal. The angle was not scored, and the height and any barrier are unchecked.", "properties": {}}, "known_limit": "There is no Hubbard U, and no spin unless the metal is a magnet, so the oxide's metal ions at the cut face may be poorly described.", "work_of_adhesion_J_per_m2": 2.35, "work_to_part_J_per_m2": 2.35, "work_to_part_before_sides_relax_J_per_m2": 2.56, "work_to_part_by_PET_MAD_J_per_m2": 1.89, "given_back_as_sides_relax_J_per_m2": {"film": 0.04, "ceramic": 0.17}, "contact_angle_degrees": 81, "metal_surface_energy_J_per_m2": 2.02, "ceramic_surface_energy_mean_of_both_faces_J_per_m2": 1.72, "first_layer_above_highest_ceramic_atom_angstrom": 1.65, "first_layer_to_nearest_ceramic_atom": {"Cu–O": {"least_angstrom": 1.89, "mean_angstrom": 2.47, "film_atoms": 11, "film_atoms_near_the_least": 5, "near_means_within_angstrom": 0.35}, "Cu–Co": {"least_angstrom": 2.53, "mean_angstrom": 2.94, "film_atoms": 11, "film_atoms_near_the_least": 7, "near_means_within_angstrom": 0.35}, "Cu–Pd": {"least_angstrom": 2.56, "mean_angstrom": 2.97, "film_atoms": 11, "film_atoms_near_the_least": 7, "near_means_within_angstrom": 0.35}}, "in_the_top_angstrom_of_a_cell_of_the_bare_face": "2 O, 1 Co and 1 Pd", "area_angstrom2": 69.0, "film_principal_strains": [0.0179, -0.0287], "angle_as_laid_between_film_shortest_in_plane_bond_and_face_shortest_repeat_degrees": 25.8, "k_mesh": [5, 2, 1], "crystals": ["PdCoO₂ is indexed in R-3m, with a = 2.814 Å, c = 17.721 Å, as DFT relaxed it. It started from the Materials Project's entry mp-18919, which PET-MAD relaxed first."], "structure_relaxed_by_PET_MAD": {"cell_angstrom": [[-5.627, 0.0, 0.0], [-2.814, -12.253, 0.0], [0.0, 0.0, 26.28]], "elements": ["O", "O", "O", "O", "Co", "Co", "Co", "Co", "Pd", "Pd", "Pd", "Pd", "O", "O", "O", "O", "O", "O", "O", "O", "Co", "Co", "Co", "Co", "Pd", "Pd", "Pd", "Pd", "O", "O", "O", "O", "O", "O", "O", "O", "Co", "Co", "Co", "Co", "Pd", "Pd", "Pd", "Pd", "O", "O", "O", "O", "O", "O", "O", "O", "Co", "Co", "Co", "Co", "Pd", "Pd", "Pd", "Pd", "O", "O", "O", "O", "Cu", "Cu", "Cu", "Cu", "Cu", "Cu", "Cu", "Cu", "Cu", "Cu", "Cu", "Cu", "Cu", "Cu", "Cu", "Cu", "Cu", "Cu", "Cu", "Cu", "Cu", "Cu", "Cu", "Cu", "Cu", "Cu", "Cu", "Cu", "Cu", "Cu", "Cu", "Cu", "Cu", "Cu", "Cu", "Cu", "Cu", "Cu", "Cu", "Cu", "Cu", "Cu", "Cu", "Cu"], "positions_angstrom": [[-5.628, -2.94, 5.5], [-2.814, -2.94, 5.5], [-5.628, -9.066, 5.5], [-2.814, -9.066, 5.5], [-4.221, -1.887, 6.032], [-1.407, -1.887, 6.032], [-4.221, -8.013, 6.032], [-7.035, -8.013, 6.032], [-5.628, -4.822, 6.061], [-2.814, -4.822, 6.061], [-5.628, -10.948, 6.061], [-2.814, -10.948, 6.061], [-5.628, -0.668, 6.496], [-2.814, -0.668, 6.496], [-5.628, -6.794, 6.496], [-2.814, -6.794, 6.496], [-4.221, -2.269, 7.834], [-1.407, -2.269, 7.834], [-4.221, -8.395, 7.834], [-7.034, -8.395, 7.834], [-5.628, -1.124, 8.335], [-2.814, -1.124, 8.335], [-5.628, -7.251, 8.335], [-2.814, -7.251, 8.335], [-4.221, -4.19, 8.358], [-1.407, -4.19, 8.358], [-4.221, -10.317, 8.358], [-7.035, -10.317, 8.358], [-4.221, -6.11, 8.875], [-1.407, -6.11, 8.875], [-4.221, -12.236, 8.875], [-7.034, -12.236, 8.875], [-5.626, -1.599, 10.175], [-2.81, -1.601, 10.175], [-5.627, -7.727, 10.174], [-2.812, -7.729, 10.175], [-4.22, -0.465, 10.713], [-1.405, -0.463, 10.71], [-4.221, -6.592, 10.711], [-7.035, -6.593, 10.71], [-5.626, -3.527, 10.704], [-2.807, -3.529, 10.712], [-5.63, -9.654, 10.71], [-2.804, -9.657, 10.708], [-5.629, -5.451, 11.233], [-2.814, -5.455, 11.249], [-5.63, -11.577, 11.242], [-2.808, -11.578, 11.249], [-4.212, -0.943, 12.555], [-1.404, -0.936, 12.551], [-4.225, -7.07, 12.552], [-7.028, -7.066, 12.553], [-5.626, -5.917, 13.083], [-2.818, -5.929, 13.093], [-5.621, -12.042, 13.085], [-2.812, -12.061, 13.104], [-4.202, -2.868, 13.072], [-1.388, -2.852, 13.115], [-4.204, -8.995, 13.062], [-7.019, -8.978, 13.138], [-4.234, -4.814, 13.63], [-1.411, -4.804, 13.595], [-4.217, -10.928, 13.574], [-7.049, -10.956, 13.7], [-11.281, -14.522, 15.293], [-8.972, -13.506, 15.284], [-12.354, -12.355, 15.37], [-12.581, -17.952, 15.382], [-10.236, -16.774, 15.449], [-13.563, -15.647, 15.422], [-13.822, -21.196, 15.371], [-11.516, -20.148, 15.248], [-14.884, -19.064, 15.371], [-12.824, -23.531, 15.437], [-16.104, -22.331, 15.438], [-12.935, -14.002, 17.165], [-10.644, -12.906, 17.16], [-8.346, -11.794, 17.186], [-14.211, -17.358, 17.195], [-11.903, -16.228, 17.185], [-9.618, -15.115, 17.18], [-15.502, -20.69, 17.183], [-13.179, -19.576, 17.159], [-10.909, -18.476, 17.166], [-14.459, -22.918, 17.201], [-12.164, -21.797, 17.166], [-11.274, -14.564, 18.999], [-8.972, -13.45, 18.999], [-12.297, -12.336, 18.999], [-12.553, -17.906, 18.999], [-10.25, -16.792, 18.999], [-13.576, -15.678, 18.999], [-13.832, -21.247, 18.999], [-11.53, -20.134, 18.999], [-14.855, -19.02, 18.999], [-12.808, -23.475, 18.999], [-16.134, -22.361, 18.999], [-12.936, -14.007, 20.78], [-10.634, -12.893, 20.78], [-8.332, -11.779, 20.78], [-14.215, -17.349, 20.78], [-11.913, -16.235, 20.78], [-9.611, -15.121, 20.78], [-15.494, -20.69, 20.78], [-13.192, -19.576, 20.78], [-10.89, -18.463, 20.78], [-14.471, -22.918, 20.78], [-12.169, -21.804, 20.78]]}, "structure_relaxed_by_DFT": {"cell_angstrom": [[-5.627, 0.0, 0.0], [-2.814, -12.253, 0.0], [0.0, 0.0, 26.28]], "elements": ["O", "O", "O", "O", "Co", "Co", "Co", "Co", "Pd", "Pd", "Pd", "Pd", "O", "O", "O", "O", "O", "O", "O", "O", "Co", "Co", "Co", "Co", "Pd", "Pd", "Pd", "Pd", "O", "O", "O", "O", "O", "O", "O", "O", "Co", "Co", "Co", "Co", "Pd", "Pd", "Pd", "Pd", "O", "O", "O", "O", "O", "O", "O", "O", "Co", "Co", "Co", "Co", "Pd", "Pd", "Pd", "Pd", "O", "O", "O", "O", "Cu", "Cu", "Cu", "Cu", "Cu", "Cu", "Cu", "Cu", "Cu", "Cu", "Cu", "Cu", "Cu", "Cu", "Cu", "Cu", "Cu", "Cu", "Cu", "Cu", "Cu", "Cu", "Cu", "Cu", "Cu", "Cu", "Cu", "Cu", "Cu", "Cu", "Cu", "Cu", "Cu", "Cu", "Cu", "Cu", "Cu", "Cu", "Cu", "Cu", "Cu", "Cu", "Cu", "Cu"], "positions_angstrom": [[-5.628, -2.94, 5.5], [-2.814, -2.94, 5.5], [-5.628, -9.066, 5.5], [-2.814, -9.066, 5.5], [-4.221, -1.887, 6.032], [-1.407, -1.887, 6.032], [-4.221, -8.013, 6.032], [-7.035, -8.013, 6.032], [-5.628, -4.822, 6.061], [-2.814, -4.822, 6.061], [-5.628, -10.948, 6.061], [-2.814, -10.948, 6.061], [-5.628, -0.668, 6.496], [-2.814, -0.668, 6.496], [-5.628, -6.794, 6.496], [-2.814, -6.794, 6.496], [-4.221, -2.269, 7.834], [-1.407, -2.269, 7.834], [-4.221, -8.395, 7.834], [-7.034, -8.395, 7.834], [-5.628, -1.124, 8.335], [-2.814, -1.124, 8.335], [-5.628, -7.251, 8.335], [-2.814, -7.251, 8.335], [-4.221, -4.19, 8.358], [-1.407, -4.19, 8.358], [-4.221, -10.317, 8.358], [-7.035, -10.317, 8.358], [-4.221, -6.11, 8.875], [-1.407, -6.11, 8.875], [-4.221, -12.236, 8.875], [-7.034, -12.236, 8.875], [-5.623, -1.61, 10.171], [-2.807, -1.612, 10.17], [-5.623, -7.738, 10.169], [-2.808, -7.739, 10.17], [-4.215, -0.472, 10.705], [-1.4, -0.47, 10.702], [-4.214, -6.598, 10.701], [-7.028, -6.599, 10.701], [-5.625, -3.539, 10.688], [-2.803, -3.541, 10.694], [-5.627, -9.666, 10.694], [-2.802, -9.669, 10.689], [-5.621, -5.457, 11.215], [-2.808, -5.461, 11.229], [-5.626, -11.584, 11.225], [-2.802, -11.585, 11.227], [-4.205, -0.964, 12.528], [-1.395, -0.958, 12.527], [-4.21, -7.089, 12.523], [-7.016, -7.09, 12.525], [-5.611, -5.951, 13.068], [-2.8, -5.963, 13.077], [-5.608, -12.076, 13.07], [-2.804, -12.09, 13.088], [-4.184, -2.897, 13.01], [-1.377, -2.882, 13.056], [-4.189, -9.018, 13.003], [-7.006, -9.012, 13.067], [-4.218, -4.831, 13.592], [-1.395, -4.825, 13.54], [-4.207, -10.942, 13.527], [-7.038, -10.973, 13.651], [-11.283, -14.516, 15.228], [-8.976, -13.504, 15.226], [-12.366, -12.354, 15.318], [-12.606, -17.969, 15.336], [-10.26, -16.786, 15.378], [-13.577, -15.657, 15.331], [-13.827, -21.201, 15.293], [-11.508, -20.135, 15.179], [-14.892, -19.055, 15.31], [-12.834, -23.551, 15.378], [-16.127, -22.33, 15.355], [-12.947, -14.012, 17.081], [-10.659, -12.911, 17.083], [-8.347, -11.793, 17.104], [-14.215, -17.351, 17.113], [-11.912, -16.229, 17.096], [-9.626, -15.12, 17.09], [-15.511, -20.696, 17.096], [-13.196, -19.583, 17.082], [-10.918, -18.481, 17.086], [-14.465, -22.912, 17.112], [-12.171, -21.799, 17.078], [-11.28, -14.567, 18.902], [-8.978, -13.454, 18.902], [-12.304, -12.34, 18.902], [-12.559, -17.909, 18.902], [-10.257, -16.795, 18.902], [-13.582, -15.681, 18.902], [-13.838, -21.251, 18.902], [-11.536, -20.137, 18.902], [-14.862, -19.023, 18.902], [-12.815, -23.478, 18.902], [-16.14, -22.364, 18.902], [-12.943, -14.01, 20.682], [-10.641, -12.897, 20.682], [-8.339, -11.783, 20.682], [-14.222, -17.352, 20.682], [-11.92, -16.238, 20.682], [-9.618, -15.124, 20.682], [-15.501, -20.694, 20.682], [-13.199, -19.58, 20.682], [-10.897, -18.466, 20.682], [-14.478, -22.922, 20.682], [-12.176, -21.808, 20.682]]}, "notes_on_the_results": {"warnings": ["By PET-MAD's energies of known phases, these two would react, by 0.07 eV an atom. This is their contact before any new phase has grown."]}, "run_times": ["search of a film's placings with PET-MAD (108 atoms): 50 s on 16 vCPUs (Intel Xeon).", "r²SCAN+rVV10 relaxation of a slab, 5 runs (44 to 108 atoms): 34 to 220 s each on 16 vCPUs (AMD EPYC, Intel Xeon)."]}